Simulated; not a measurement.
{"formula": "Sc3AuC", "space_group": "Pm-3m", "property": "electric field gradients and quadrupole couplings", "method": {"name": "r²SCAN", "program": "dft", "known_error": "In our tests on 74 crystals, none a known magnet or with a U, 83 quadrupole couplings lay typically 10% from the measured ones, but small ones can be far off, and in four salts with nearly degenerate d orbitals Fe's Mössbauer splittings were mostly 1.6 to 3 times too large."}, "notes": ["The gradients are for atoms at rest. Vzz is the tensor's principal value of largest size. A coupling is the size of eQVzz/h, for the isotope's tabulated quadrupole moment Q (Stone, IAEA, INDC(NDS)-0833, 2021).", "Spin–orbit coupling is left out, which can move the gradients at and beside Au. In our tests it moved some heavy elements' by next to nothing, and Bi's in Bi₂Se₃ by over half.", "The gradients are those of the magnetic state, whose order, uneven filling of the orbitals or slight distortion can give a site a gradient or an asymmetry that the structure's symmetry forbids. Where it makes a site's atoms differ, the largest is given. An NQR line leaves out the hyperfine field of that order, which would split it."], "caution": "The crystal's structure or ground state is in some doubt; see the notes after the results.", "values": {"sites": {"Sc": {"Vzz_1e21_V_per_m2": -11.2, "asymmetry": 0.0, "Vzz_axis": "along ⟨100⟩ (towards a neighbouring C)", "isotope": "45Sc", "quadrupole_coupling_size_MHz": 59.6, "highest_NQR_line_MHz": 12.8}, "Au": {"Vzz_1e21_V_per_m2": 0.0}, "C": {"Vzz_1e21_V_per_m2": 0.0}}}, "structure": {"cell": {"a": 4.472}, "sites": [["Sc", "3c", 0, 0.5, 0.5], ["Au", "1a", 0, 0, 0], ["C", "1b", 0.5, 0.5, 0.5]], "relaxed_in": "r²SCAN", "starting_structure": "a calculated one from the Open Quantum Materials Database"}, "ground_state": {"method": "r²SCAN", "program": "dft", "energy_above_hull_meV_per_atom": 39, "magnetic_order": "ferromagnetic"}, "notes_on_the_results": {"notes": ["Among the atoms of Sc, Vzz lies along 3 different directions.", "The remaining notes are on the crystal's structure and ground state.", "The crystal lies 39 meV per atom above another structure of this formula, one from OQMD in space group Pnma.", "DFT often gives a metal weak moments that the real one lacks, so this one's may not be real."]}, "run_times": {"this_property": ["r²SCAN single point with electric field gradients, 2 runs (5 atoms, spin-polarised): 79 s (2,000 k-points) and 2.0 min (4,394 k-points) on 4 vCPUs (Intel Xeon)."]}}